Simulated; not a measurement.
{"material": "amorphous Ti₀.₈Ho₀.₂O₁.₁₆N₀.₅ on 4H-SiC", "family": "amorphous insulators on GaN and silicon carbide", "design": {"channel": "4H-SiC", "host": "Ti", "guest": "Ho", "share": 0.2, "nitrogen": 0.3}, "what": "one periodic stack of amorphous Ti₀.₈Ho₀.₂O₁.₁₆N₀.₅ and 4H-SiC(0001), with two interfaces", "formula": "Ho8Ti30C120H24N22O51Si120", "method": "Quenched from the melt with the learned potential PET-MAD, and partly relaxed in r²SCAN (our DFT code) with the channel's inner planes held. The barriers use this stack's line-up, HSE06 edges for the channel, and dielectric-dependent PBE0 edges for the vibrating glass. The channel is two mirrored halves, whose backs are capped with hydrogen and face each other across a gap.", "check_against_measurements": {"summary": "Barriers for holes were compared with 18 photoemission values from three groups, mostly of simple oxides on GaN. A change of insulator within one group's values was 0.63 eV off, against 1.03 eV for predicting no change, but among the metal oxides alone it was hardly better than predicting no change. Barriers for electrons failed the same check (1.6 eV off, no better than no change), and oxynitrides, the interface's own dipole and the other properties are unchecked.", "properties": {"barrier for holes": {"bar": "missed, with an error in a change of 0.63 eV, where 0.5 was allowed and predicting no change gives 1.03", "least_change_taken_as_resolved": "0.65 eV"}}, "failed": {"barrier for electrons": "an error in a change of 1.63 eV, against a bar of 0.50 and 1.60 for predicting no change"}}, "known_limit": "Against 12 measured cases on GaN and SiC, ten of this method's conduction edges were within about 0.8 eV, as often high as low. MgO's was about 3 eV too low, and that of an oxide of Al and Ti 1.5 eV too high. So a change in the barrier for electrons between insulators was no better than predicting none. Where our DFT code holds a lanthanide's 4f shell in the core, it uses pslibrary's PAW files with an added f projector. That projector was set by agreement with VASP, so a repeat in VASP isn't wholly independent.", "caveats": ["The learned potential treated Ho as Y. DFT has Ho with its 4f shell in the core, so the edges leave out any 4f levels.", "By our own rule, a cell is partly crystallised if its cations' strongest Bragg peak is over half a perfect crystal's. Glassy ones have 0.15 to 0.4 of it, and some lie between.", "The hybrid's gaps of these glasses can miss those of real films by about 2 eV either way. Silica's is 9.9 eV against a measured 8.9 (Afanas'ev and Stesmans, 2000), and MgO's barriers on GaN are 2.3 eV for holes and 0.1 for electrons, against a measured 1.2 and 2.8 (Supardan and colleagues, 2019)."], "quench_ps": 13.8, "partly_crystallised": false, "strongest_bragg_peak_of_the_cations": 0.272, "barriers_ev": {"electrons": -0.913, "holes": 1.143}, "r2scan_gap_at_one_k_point_ev": 1.479, "largest_force_left_ev_angstrom": 0.079, "structure_from_learned_potential": {"lattice_angstrom": [[9.228, 5.328, 0.0], [-9.228, 5.328, 0.0], [0.0, 0.0, 43.403]], "sites_fractional": [["Si", 0.0041, 0.5047, 0.6312], ["Si", 0.1654, 0.8348, 0.633], ["Si", 0.9993, 0.997, 0.6331], ["Si", 0.1677, 0.3359, 0.6295], ["Si", 0.3325, 0.6711, 0.6312], ["Si", 0.3361, 0.1681, 0.6317], ["Si", 0.4967, 0.5021, 0.6302], ["Si", 0.6623, 0.829, 0.6328], ["Si", 0.5019, 0.0004, 0.6331], ["Si", 0.669, 0.3346, 0.6318], ["Si", 0.8266, 0.6642, 0.6318], ["Si", 0.8356, 0.1692, 0.6305], ["C", 0.1682, 0.6714, 0.6163], ["C", 0.3343, 0.0008, 0.6178], ["C", 0.1674, 0.1662, 0.6173], ["C", 0.3318, 0.5031, 0.6163], ["C", 0.5009, 0.8352, 0.6173], ["C", 0.5013, 0.3354, 0.6174], ["C", 0.6634, 0.6666, 0.6162], ["C", 0.832, 0.9979, 0.6184], ["C", 0.6671, 0.1672, 0.6172], ["C", 0.8335, 0.5007, 0.6174], ["C", 0.9973, 0.8314, 0.618], ["C", 0.0013, 0.3354, 0.616], ["Si", 0.1671, 0.668, 0.5734], ["Si", 0.3334, 0.9997, 0.574], ["Si", 0.1666, 0.1659, 0.5736], ["Si", 0.333, 0.5009, 0.573], ["Si", 0.5003, 0.834, 0.5737], ["Si", 0.5004, 0.3336, 0.5736], ["Si", 0.6662, 0.667, 0.5732], ["Si", 0.8328, 0.999, 0.5741], ["Si", 0.6665, 0.1665, 0.5736], ["Si", 0.8333, 0.5001, 0.5737], ["Si", 0.9995, 0.8329, 0.5741], ["Si", 0.0001, 0.3338, 0.573], ["C", 0.1667, 0.5, 0.559], ["C", 0.3333, 0.8333, 0.559], ["C", 0.1667, 1.0, 0.559], ["C", 0.3333, 0.3333, 0.559], ["C", 0.5, 0.6667, 0.559], ["C", 0.5, 0.1667, 0.559], ["C", 0.6667, 0.5, 0.559], ["C", 0.8333, 0.8333, 0.559], ["C", 0.6667, 1.0, 0.559], ["C", 0.8333, 0.3333, 0.559], ["C", 0.0, 0.6667, 0.559], ["C", 0.0, 0.1667, 0.559], ["Si", 0.1667, 0.5, 0.5154], ["Si", 0.3333, 0.8333, 0.5154], ["Si", 0.1667, 1.0, 0.5154], ["Si", 0.3333, 0.3333, 0.5154], ["Si", 0.5, 0.6667, 0.5154], ["Si", 0.5, 0.1667, 0.5154], ["Si", 0.6667, 0.5, 0.5154], ["Si", 0.8333, 0.8333, 0.5154], ["Si", 0.6667, 1.0, 0.5154], ["Si", 0.8333, 0.3333, 0.5154], ["Si", 0.0, 0.6667, 0.5154], ["Si", 0.0, 0.1667, 0.5154], ["C", 0.1667, 0.6667, 0.5008], ["C", 0.3333, 0.0, 0.5008], ["C", 0.1667, 0.1667, 0.5008], ["C", 0.3333, 0.5, 0.5008], ["C", 0.5, 0.8333, 0.5008], ["C", 0.5, 0.3333, 0.5008], ["C", 0.6667, 0.6667, 0.5008], ["C", 0.8333, 0.0, 0.5008], ["C", 0.6667, 0.1667, 0.5008], ["C", 0.8333, 0.5, 0.5008], ["C", 0.0, 0.8333, 0.5008], ["C", 0.0, 0.3333, 0.5008], ["Si", 0.1667, 0.6667, 0.4573], ["Si", 0.3333, 0.0, 0.4573], ["Si", 0.1667, 0.1667, 0.4573], ["Si", 0.3333, 0.5, 0.4573], ["Si", 0.5, 0.8333, 0.4573], ["Si", 0.5, 0.3333, 0.4573], ["Si", 0.6667, 0.6667, 0.4573], ["Si", 0.8333, 0.0, 0.4573], ["Si", 0.6667, 0.1667, 0.4573], ["Si", 0.8333, 0.5, 0.4573], ["Si", 0.0, 0.8333, 0.4573], ["Si", 0.0, 0.3333, 0.4573], ["C", 1.0, 0.5, 0.443], ["C", 0.1667, 0.8333, 0.443], ["C", 0.0, 0.0, 0.443], ["C", 0.1667, 0.3333, 0.443], ["C", 0.3333, 0.6667, 0.443], ["C", 0.3333, 0.1667, 0.443], ["C", 0.5, 0.5, 0.443], ["C", 0.6667, 0.8333, 0.443], ["C", 0.5, 1.0, 0.443], ["C", 0.6667, 0.3333, 0.443], ["C", 0.8333, 0.6667, 0.443], ["C", 0.8333, 0.1667, 0.443], ["Si", 1.0, 0.5, 0.3993], ["Si", 0.1667, 0.8333, 0.3993], ["Si", 0.0, 0.0, 0.3993], ["Si", 0.1667, 0.3333, 0.3993], ["Si", 0.3333, 0.6667, 0.3993], ["Si", 0.3333, 0.1667, 0.3993], ["Si", 0.5, 0.5, 0.3993], ["Si", 0.6667, 0.8333, 0.3993], ["Si", 0.5, 1.0, 0.3993], ["Si", 0.6667, 0.3333, 0.3993], ["Si", 0.8333, 0.6667, 0.3993], ["Si", 0.8333, 0.1667, 0.3993], ["C", 0.1667, 0.6667, 0.3848], ["C", 0.3333, 0.0, 0.3848], ["C", 0.1667, 0.1667, 0.3848], ["C", 0.3333, 0.5, 0.3848], ["C", 0.5, 0.8333, 0.3848], ["C", 0.5, 0.3333, 0.3848], ["C", 0.6667, 0.6667, 0.3848], ["C", 0.8333, 0.0, 0.3848], ["C", 0.6667, 0.1667, 0.3848], ["C", 0.8333, 0.5, 0.3848], ["C", 0.0, 0.8333, 0.3848], ["C", 0.0, 0.3333, 0.3848], ["H", 0.1667, 0.6667, 0.3602], ["H", 0.3333, 0.0, 0.3602], ["H", 0.1667, 0.1667, 0.3602], ["H", 0.3333, 0.5, 0.3602], ["H", 0.5, 0.8333, 0.3602], ["H", 0.5, 0.3333, 0.3602], ["H", 0.6667, 0.6667, 0.3602], ["H", 0.8333, 0.0, 0.3602], ["H", 0.6667, 0.1667, 0.3602], ["H", 0.8333, 0.5, 0.3602], ["H", 0.0, 0.8333, 0.3602], ["H", 0.0, 0.3333, 0.3602], ["Si", 0.0001, 0.5052, 0.9994], ["Si", 0.1689, 0.8359, 0.0002], ["Si", 0.9983, 0.0028, 0.0005], ["Si", 0.1688, 0.3343, 0.9994], ["Si", 0.333, 0.6701, 0.9976], ["Si", 0.3353, 0.1708, 0.0017], ["Si", 0.5009, 0.5063, 0.9998], ["Si", 0.6674, 0.8404, 0.9994], ["Si", 0.4997, 0.0039, 0.0001], ["Si", 0.6652, 0.3389, 0.9999], ["Si", 0.8324, 0.6719, 0.0004], ["Si", 0.8317, 0.1721, 0.9987], ["C", 0.1678, 0.6692, 0.0142], ["C", 0.3336, 0.0026, 0.0149], ["C", 0.1665, 0.1674, 0.0147], ["C", 0.333, 0.5041, 0.0138], ["C", 0.499, 0.8361, 0.0137], ["C", 0.5002, 0.3384, 0.0149], ["C", 0.6674, 0.6731, 0.0144], ["C", 0.8336, 0.0061, 0.0143], ["C", 0.6661, 0.1712, 0.0143], ["C", 0.8323, 0.5043, 0.0144], ["C", 0.0011, 0.8363, 0.0142], ["C", 0.0004, 0.3363, 0.013], ["Si", 0.1671, 0.6668, 0.0577], ["Si", 0.3334, 0.0001, 0.0583], ["Si", 0.1665, 0.1668, 0.0581], ["Si", 0.3332, 0.5011, 0.0574], ["Si", 0.4996, 0.8334, 0.0575], ["Si", 0.5002, 0.3344, 0.0582], ["Si", 0.6667, 0.6679, 0.0579], ["Si", 0.8332, 0.0013, 0.0578], ["Si", 0.6668, 0.1674, 0.0578], ["Si", 0.833, 0.5007, 0.0579], ["Si", 0.0001, 0.8335, 0.0579], ["Si", 1.0, 0.3337, 0.0573], ["C", 0.1667, 0.5, 0.0724], ["C", 0.3333, 0.8333, 0.0724], ["C", 0.1667, 1.0, 0.0724], ["C", 0.3333, 0.3333, 0.0724], ["C", 0.5, 0.6667, 0.0724], ["C", 0.5, 0.1667, 0.0724], ["C", 0.6667, 0.5, 0.0724], ["C", 0.8333, 0.8333, 0.0724], ["C", 0.6667, 1.0, 0.0724], ["C", 0.8333, 0.3333, 0.0724], ["C", 0.0, 0.6667, 0.0724], ["C", 0.0, 0.1667, 0.0724], ["Si", 0.1667, 0.5, 0.116], ["Si", 0.3333, 0.8333, 0.116], ["Si", 0.1667, 1.0, 0.116], ["Si", 0.3333, 0.3333, 0.116], ["Si", 0.5, 0.6667, 0.116], ["Si", 0.5, 0.1667, 0.116], ["Si", 0.6667, 0.5, 0.116], ["Si", 0.8333, 0.8333, 0.116], ["Si", 0.6667, 1.0, 0.116], ["Si", 0.8333, 0.3333, 0.116], ["Si", 0.0, 0.6667, 0.116], ["Si", 0.0, 0.1667, 0.116], ["C", 0.1667, 0.6667, 0.1306], ["C", 0.3333, 0.0, 0.1306], ["C", 0.1667, 0.1667, 0.1306], ["C", 0.3333, 0.5, 0.1306], ["C", 0.5, 0.8333, 0.1306], ["C", 0.5, 0.3333, 0.1306], ["C", 0.6667, 0.6667, 0.1306], ["C", 0.8333, 0.0, 0.1306], ["C", 0.6667, 0.1667, 0.1306], ["C", 0.8333, 0.5, 0.1306], ["C", 0.0, 0.8333, 0.1306], ["C", 0.0, 0.3333, 0.1306], ["Si", 0.1667, 0.6667, 0.174], ["Si", 0.3333, 0.0, 0.174], ["Si", 0.1667, 0.1667, 0.174], ["Si", 0.3333, 0.5, 0.174], ["Si", 0.5, 0.8333, 0.174], ["Si", 0.5, 0.3333, 0.174], ["Si", 0.6667, 0.6667, 0.174], ["Si", 0.8333, 0.0, 0.174], ["Si", 0.6667, 0.1667, 0.174], ["Si", 0.8333, 0.5, 0.174], ["Si", 0.0, 0.8333, 0.174], ["Si", 0.0, 0.3333, 0.174], ["C", 1.0, 0.5, 0.1884], ["C", 0.1667, 0.8333, 0.1884], ["C", 0.0, 0.0, 0.1884], ["C", 0.1667, 0.3333, 0.1884], ["C", 0.3333, 0.6667, 0.1884], ["C", 0.3333, 0.1667, 0.1884], ["C", 0.5, 0.5, 0.1884], ["C", 0.6667, 0.8333, 0.1884], ["C", 0.5, 1.0, 0.1884], ["C", 0.6667, 0.3333, 0.1884], ["C", 0.8333, 0.6667, 0.1884], ["C", 0.8333, 0.1667, 0.1884], ["Si", 1.0, 0.5, 0.232], ["Si", 0.1667, 0.8333, 0.232], ["Si", 0.0, 0.0, 0.232], ["Si", 0.1667, 0.3333, 0.232], ["Si", 0.3333, 0.6667, 0.232], ["Si", 0.3333, 0.1667, 0.232], ["Si", 0.5, 0.5, 0.232], ["Si", 0.6667, 0.8333, 0.232], ["Si", 0.5, 1.0, 0.232], ["Si", 0.6667, 0.3333, 0.232], ["Si", 0.8333, 0.6667, 0.232], ["Si", 0.8333, 0.1667, 0.232], ["C", 0.1667, 0.6667, 0.2466], ["C", 0.3333, 0.0, 0.2466], ["C", 0.1667, 0.1667, 0.2466], ["C", 0.3333, 0.5, 0.2466], ["C", 0.5, 0.8333, 0.2466], ["C", 0.5, 0.3333, 0.2466], ["C", 0.6667, 0.6667, 0.2466], ["C", 0.8333, 0.0, 0.2466], ["C", 0.6667, 0.1667, 0.2466], ["C", 0.8333, 0.5, 0.2466], ["C", 0.0, 0.8333, 0.2466], ["C", 0.0, 0.3333, 0.2466], ["H", 0.1667, 0.6667, 0.2712], ["H", 0.3333, 0.0, 0.2712], ["H", 0.1667, 0.1667, 0.2712], ["H", 0.3333, 0.5, 0.2712], ["H", 0.5, 0.8333, 0.2712], ["H", 0.5, 0.3333, 0.2712], ["H", 0.6667, 0.6667, 0.2712], ["H", 0.8333, 0.0, 0.2712], ["H", 0.6667, 0.1667, 0.2712], ["H", 0.8333, 0.5, 0.2712], ["H", 0.0, 0.8333, 0.2712], ["H", 0.0, 0.3333, 0.2712], ["Ti", 0.0019, 0.6811, 0.9336], ["Ti", 0.1431, 0.8777, 0.8827], ["O", 0.6673, 0.3237, 0.6699], ["O", 0.2472, 0.7857, 0.7947], ["N", 0.6841, 0.8711, 0.9601], ["N", 0.9325, 0.1095, 0.7959], ["O", 0.8134, 0.8517, 0.8381], ["O", 0.3328, 0.6842, 0.6692], ["Ti", 0.649, 0.6254, 0.6977], ["O", 0.7453, 0.226, 0.7868], ["N", 0.0109, 0.8623, 0.9126], ["Ti", 0.4908, 0.423, 0.868], ["O", 0.0292, 0.7407, 0.8497], ["Ti", 0.4982, 0.8307, 0.6995], ["N", 0.8431, 0.5259, 0.9123], ["N", 0.438, 0.7381, 0.8369], ["Ti", 0.9711, 0.1936, 0.8916], ["O", 0.6515, 0.5751, 0.8511], ["O", 0.5112, 0.2372, 0.8524], ["O", 0.7856, 0.6396, 0.728], ["N", 0.5146, 0.515, 0.9608], ["O", 0.4807, 0.5045, 0.6681], ["Ti", 0.7575, 0.6782, 0.8164], ["Ti", 0.1167, 0.8276, 0.8124], ["O", 0.6322, 0.1774, 0.9079], ["O", 0.1807, 0.1877, 0.7132], ["N", 0.4966, 0.0117, 0.9599], ["Ho", 0.495, 0.4911, 0.765], ["N", 0.1621, 0.8398, 0.673], ["O", 0.6481, 0.2292, 0.7271], ["Ho", 0.1717, 0.1043, 0.9291], ["O", 0.8311, 0.6812, 0.9618], ["O", 0.3185, 0.2542, 0.768], ["O", 0.3455, 0.1701, 0.9634], ["N", 0.1109, 0.9111, 0.7384], ["O", 0.9548, 0.2302, 0.723], ["O", 0.6256, 0.9752, 0.7293], ["N", 0.3307, 0.6788, 0.9573], ["Ti", 0.673, 0.0054, 0.936], ["Ti", 0.4431, 0.8882, 0.8186], ["Ho", 0.6181, 0.7964, 0.8728], ["O", 0.7902, 0.6508, 0.6685], ["N", 0.1604, 0.7213, 0.905], ["Ti", 0.1682, 0.9925, 0.6982], ["O", 0.6394, 0.8033, 0.6708], ["Ho", 0.3237, 0.4842, 0.9301], ["O", 0.3437, 0.3416, 0.8388], ["O", 0.3498, 0.1717, 0.6701], ["O", 0.3193, 0.9529, 0.8469], ["N", 0.1584, 0.0177, 0.8037], ["Ti", 0.9228, 0.7928, 0.7501], ["Ti", 0.6657, 0.854, 0.7549], ["O", 0.8586, 0.186, 0.6682], ["Ti", 0.0101, 0.1706, 0.6883], ["Ti", 0.84, 0.3748, 0.9357], ["O", 0.4154, 0.5457, 0.8789], ["Ti", 0.9763, 0.0414, 0.8306], ["N", 0.8171, 0.9987, 0.907], ["O", 0.0503, 0.5735, 0.7284], ["N", 0.0092, 0.0035, 0.673], ["O", 0.1723, 0.334, 0.668], ["Ti", 0.3168, 0.5304, 0.8356], ["O", 0.0513, 0.3903, 0.7825], ["O", 0.6456, 0.451, 0.7982], ["Ho", 0.8691, 0.373, 0.7061], ["O", 0.5643, 0.9179, 0.7838], ["Ti", 0.3316, 0.3736, 0.7008], ["O", 0.6612, 0.7086, 0.787], ["Ti", 0.5035, 0.0656, 0.8769], ["O", 0.369, 0.0782, 0.7237], ["N", 0.9853, 0.5133, 0.9603], ["O", 0.8157, 0.3677, 0.8351], ["O", 0.1403, 0.4969, 0.8426], ["O", 0.1797, 0.3217, 0.9624], ["Ho", 0.2207, 0.6036, 0.7617], ["N", 0.0201, 0.5178, 0.6697], ["O", 0.5944, 0.0251, 0.8474], ["O", 0.1758, 0.8344, 0.9621], ["O", 0.6871, 0.6934, 0.9114], ["N", 0.5649, 0.7072, 0.727], ["Ti", 0.1581, 0.6734, 0.6927], ["N", 0.6568, 0.341, 0.9596], ["Ti", 0.9234, 0.2698, 0.8112], ["Ti", 0.5007, 0.1702, 0.9395], ["O", 0.3402, 0.0352, 0.9077], ["O", 0.3438, 0.5297, 0.7933], ["O", 0.4982, 0.3706, 0.9087], ["O", 0.3336, 0.7632, 0.7226], ["O", 0.9313, 0.7279, 0.7922], ["Ti", 0.6514, 0.5194, 0.9348], ["N", 0.5105, 0.0033, 0.6733], ["O", 0.1593, 0.2728, 0.9044], ["O", 0.5008, 0.8897, 0.9047], ["O", 0.5128, 0.426, 0.7171], ["N", 0.1436, 0.0577, 0.8642], ["Ti", 0.6421, 0.2947, 0.8142], ["O", 0.8595, 0.9226, 0.747], ["N", 0.9586, 0.1896, 0.85], ["O", 0.2813, 0.4533, 0.7312], ["N", 0.4678, 0.1161, 0.7878], ["Ho", 0.9782, 0.5197, 0.8695], ["Ti", 0.5148, 0.1611, 0.6933], ["Ti", 0.2906, 0.1274, 0.8375], ["O", 0.9388, 0.3399, 0.9023], ["Ti", 0.2997, 0.08, 0.7646], ["O", 0.8148, 0.1779, 0.9604], ["Ti", 0.6008, 0.1005, 0.7613], ["Ti", 0.8349, 0.8577, 0.9315], ["O", 0.9922, 0.9982, 0.9626], ["Ti", 0.3268, 0.8207, 0.934], ["Ho", 0.0947, 0.2278, 0.7591]]}, "structure_after_r2scan": {"lattice_angstrom": [[9.228, 5.328, 0.0], [-9.228, 5.328, 0.0], [0.0, 0.0, 43.403]], "sites_fractional": [["Si", 0.0045, 0.504, 0.6321], ["Si", 0.1662, 0.8333, 0.6323], ["Si", 0.9996, 0.996, 0.6331], ["Si", 0.1682, 0.3339, 0.63], ["Si", 0.3334, 0.6706, 0.6303], ["Si", 0.3353, 0.1674, 0.6316], ["Si", 0.4985, 0.5001, 0.631], ["Si", 0.6624, 0.8324, 0.6317], ["Si", 0.5021, 0.002, 0.6324], ["Si", 0.6699, 0.3352, 0.6324], ["Si", 0.8278, 0.6651, 0.6322], ["Si", 0.8375, 0.1694, 0.6311], ["C", 0.1678, 0.6693, 0.6162], ["C", 0.3344, 0.001, 0.6177], ["C", 0.1673, 0.1655, 0.6173], ["C", 0.3334, 0.5018, 0.6171], ["C", 0.4999, 0.836, 0.6164], ["C", 0.502, 0.3343, 0.6175], ["C", 0.6638, 0.6668, 0.6169], ["C", 0.8333, 0.999, 0.6181], ["C", 0.6691, 0.1686, 0.6178], ["C", 0.8342, 0.5011, 0.6179], ["C", 0.9977, 0.8306, 0.6179], ["C", 0.0025, 0.3356, 0.6166], ["Si", 0.1667, 0.6673, 0.5733], ["Si", 0.3335, 0.9998, 0.5738], ["Si", 0.1665, 0.1658, 0.5736], ["Si", 0.3333, 0.5004, 0.5733], ["Si", 0.4999, 0.8342, 0.5733], ["Si", 0.5006, 0.3334, 0.5737], ["Si", 0.666, 0.6667, 0.5735], ["Si", 0.8333, 0.9995, 0.574], ["Si", 0.667, 0.1668, 0.5738], ["Si", 0.8335, 0.5001, 0.574], ["Si", 0.9994, 0.8326, 0.574], ["Si", 0.0005, 0.3339, 0.5733], ["C", 0.1667, 0.5, 0.559], ["C", 0.3333, 0.8333, 0.559], ["C", 0.1667, 1.0, 0.559], ["C", 0.3333, 0.3333, 0.559], ["C", 0.5, 0.6667, 0.559], ["C", 0.5, 0.1667, 0.559], ["C", 0.6667, 0.5, 0.559], ["C", 0.8333, 0.8333, 0.559], ["C", 0.6667, 1.0, 0.559], ["C", 0.8333, 0.3333, 0.559], ["C", 0.0, 0.6667, 0.559], ["C", 0.0, 0.1667, 0.559], ["Si", 0.1667, 0.5, 0.5154], ["Si", 0.3333, 0.8333, 0.5154], ["Si", 0.1667, 1.0, 0.5154], ["Si", 0.3333, 0.3333, 0.5154], ["Si", 0.5, 0.6667, 0.5154], ["Si", 0.5, 0.1667, 0.5154], ["Si", 0.6667, 0.5, 0.5154], ["Si", 0.8333, 0.8333, 0.5154], ["Si", 0.6667, 1.0, 0.5154], ["Si", 0.8333, 0.3333, 0.5154], ["Si", 0.0, 0.6667, 0.5154], ["Si", 0.0, 0.1667, 0.5154], ["C", 0.1667, 0.6667, 0.5008], ["C", 0.3333, 0.0, 0.5008], ["C", 0.1667, 0.1667, 0.5008], ["C", 0.3333, 0.5, 0.5008], ["C", 0.5, 0.8333, 0.5008], ["C", 0.5, 0.3333, 0.5008], ["C", 0.6667, 0.6667, 0.5008], ["C", 0.8333, 0.0, 0.5008], ["C", 0.6667, 0.1667, 0.5008], ["C", 0.8333, 0.5, 0.5008], ["C", 0.0, 0.8333, 0.5008], ["C", 0.0, 0.3333, 0.5008], ["Si", 0.1667, 0.6667, 0.4573], ["Si", 0.3333, 0.0, 0.4573], ["Si", 0.1667, 0.1667, 0.4573], ["Si", 0.3333, 0.5, 0.4573], ["Si", 0.5, 0.8333, 0.4573], ["Si", 0.5, 0.3333, 0.4573], ["Si", 0.6667, 0.6667, 0.4573], ["Si", 0.8333, 0.0, 0.4573], ["Si", 0.6667, 0.1667, 0.4573], ["Si", 0.8333, 0.5, 0.4573], ["Si", 0.0, 0.8333, 0.4573], ["Si", 0.0, 0.3333, 0.4573], ["C", 1.0, 0.5, 0.443], ["C", 0.1667, 0.8333, 0.443], ["C", 0.0, 0.0, 0.443], ["C", 0.1667, 0.3333, 0.443], ["C", 0.3333, 0.6667, 0.443], ["C", 0.3333, 0.1667, 0.443], ["C", 0.5, 0.5, 0.443], ["C", 0.6667, 0.8333, 0.443], ["C", 0.5, 1.0, 0.443], ["C", 0.6667, 0.3333, 0.443], ["C", 0.8333, 0.6667, 0.443], ["C", 0.8333, 0.1667, 0.443], ["Si", 1.0, 0.5, 0.3993], ["Si", 0.1667, 0.8333, 0.3993], ["Si", 0.0, 0.0, 0.3993], ["Si", 0.1667, 0.3333, 0.3993], ["Si", 0.3333, 0.6667, 0.3993], ["Si", 0.3333, 0.1667, 0.3993], ["Si", 0.5, 0.5, 0.3993], ["Si", 0.6667, 0.8333, 0.3993], ["Si", 0.5, 1.0, 0.3993], ["Si", 0.6667, 0.3333, 0.3993], ["Si", 0.8333, 0.6667, 0.3993], ["Si", 0.8333, 0.1667, 0.3993], ["C", 0.1667, 0.6667, 0.3848], ["C", 0.3333, 0.0, 0.3848], ["C", 0.1667, 0.1667, 0.3848], ["C", 0.3333, 0.5, 0.3848], ["C", 0.5, 0.8333, 0.3848], ["C", 0.5, 0.3333, 0.3848], ["C", 0.6667, 0.6667, 0.3848], ["C", 0.8333, 0.0, 0.3848], ["C", 0.6667, 0.1667, 0.3848], ["C", 0.8333, 0.5, 0.3848], ["C", 0.0, 0.8333, 0.3848], ["C", 0.0, 0.3333, 0.3848], ["H", 0.1667, 0.6667, 0.3602], ["H", 0.3333, 0.0, 0.3602], ["H", 0.1667, 0.1667, 0.3602], ["H", 0.3333, 0.5, 0.3602], ["H", 0.5, 0.8333, 0.3602], ["H", 0.5, 0.3333, 0.3602], ["H", 0.6667, 0.6667, 0.3602], ["H", 0.8333, 0.0, 0.3602], ["H", 0.6667, 0.1667, 0.3602], ["H", 0.8333, 0.5, 0.3602], ["H", 0.0, 0.8333, 0.3602], ["H", 0.0, 0.3333, 0.3602], ["Si", 0.9985, 0.4998, 0.9998], ["Si", 0.1676, 0.8308, 0.0001], ["Si", 0.9978, 0.9976, 0.0001], ["Si", 0.1668, 0.33, 0.9995], ["Si", 0.3319, 0.6642, 0.998], ["Si", 0.3347, 0.1657, 0.0011], ["Si", 0.4993, 0.4997, 0.9993], ["Si", 0.6668, 0.8343, 0.9997], ["Si", 0.4984, 0.998, 0.0], ["Si", 0.6642, 0.3327, 0.9999], ["Si", 0.8313, 0.666, 0.0004], ["Si", 0.8307, 0.166, 0.9991], ["C", 0.1666, 0.6649, 0.0142], ["C", 0.3325, 0.998, 0.0146], ["C", 0.166, 0.1633, 0.0142], ["C", 0.3325, 0.4991, 0.0138], ["C", 0.4985, 0.8313, 0.0137], ["C", 0.4991, 0.3332, 0.0147], ["C", 0.6661, 0.6671, 0.0142], ["C", 0.8336, 0.0014, 0.0142], ["C", 0.6652, 0.1659, 0.0142], ["C", 0.8311, 0.4995, 0.0144], ["C", 0.9999, 0.8315, 0.0139], ["C", 0.999, 0.3317, 0.0133], ["Si", 0.1669, 0.6661, 0.0577], ["Si", 0.3332, 0.9994, 0.0581], ["Si", 0.1665, 0.1659, 0.0579], ["Si", 0.3333, 0.5003, 0.0575], ["Si", 0.4995, 0.8326, 0.0576], ["Si", 0.4999, 0.3335, 0.058], ["Si", 0.6663, 0.6667, 0.0578], ["Si", 0.8334, 0.0006, 0.0578], ["Si", 0.6664, 0.1665, 0.0578], ["Si", 0.8326, 0.4998, 0.0579], ["Si", 0.0, 0.8328, 0.0578], ["Si", 0.9997, 0.3329, 0.0574], ["C", 0.1667, 0.5, 0.0724], ["C", 0.3333, 0.8333, 0.0724], ["C", 0.1667, 1.0, 0.0724], ["C", 0.3333, 0.3333, 0.0724], ["C", 0.5, 0.6667, 0.0724], ["C", 0.5, 0.1667, 0.0724], ["C", 0.6667, 0.5, 0.0724], ["C", 0.8333, 0.8333, 0.0724], ["C", 0.6667, 1.0, 0.0724], ["C", 0.8333, 0.3333, 0.0724], ["C", 0.0, 0.6667, 0.0724], ["C", 0.0, 0.1667, 0.0724], ["Si", 0.1667, 0.5, 0.116], ["Si", 0.3333, 0.8333, 0.116], ["Si", 0.1667, 1.0, 0.116], ["Si", 0.3333, 0.3333, 0.116], ["Si", 0.5, 0.6667, 0.116], ["Si", 0.5, 0.1667, 0.116], ["Si", 0.6667, 0.5, 0.116], ["Si", 0.8333, 0.8333, 0.116], ["Si", 0.6667, 1.0, 0.116], ["Si", 0.8333, 0.3333, 0.116], ["Si", 0.0, 0.6667, 0.116], ["Si", 0.0, 0.1667, 0.116], ["C", 0.1667, 0.6667, 0.1306], ["C", 0.3333, 0.0, 0.1306], ["C", 0.1667, 0.1667, 0.1306], ["C", 0.3333, 0.5, 0.1306], ["C", 0.5, 0.8333, 0.1306], ["C", 0.5, 0.3333, 0.1306], ["C", 0.6667, 0.6667, 0.1306], ["C", 0.8333, 0.0, 0.1306], ["C", 0.6667, 0.1667, 0.1306], ["C", 0.8333, 0.5, 0.1306], ["C", 0.0, 0.8333, 0.1306], ["C", 0.0, 0.3333, 0.1306], ["Si", 0.1667, 0.6667, 0.174], ["Si", 0.3333, 0.0, 0.174], ["Si", 0.1667, 0.1667, 0.174], ["Si", 0.3333, 0.5, 0.174], ["Si", 0.5, 0.8333, 0.174], ["Si", 0.5, 0.3333, 0.174], ["Si", 0.6667, 0.6667, 0.174], ["Si", 0.8333, 0.0, 0.174], ["Si", 0.6667, 0.1667, 0.174], ["Si", 0.8333, 0.5, 0.174], ["Si", 0.0, 0.8333, 0.174], ["Si", 0.0, 0.3333, 0.174], ["C", 1.0, 0.5, 0.1884], ["C", 0.1667, 0.8333, 0.1884], ["C", 0.0, 0.0, 0.1884], ["C", 0.1667, 0.3333, 0.1884], ["C", 0.3333, 0.6667, 0.1884], ["C", 0.3333, 0.1667, 0.1884], ["C", 0.5, 0.5, 0.1884], ["C", 0.6667, 0.8333, 0.1884], ["C", 0.5, 1.0, 0.1884], ["C", 0.6667, 0.3333, 0.1884], ["C", 0.8333, 0.6667, 0.1884], ["C", 0.8333, 0.1667, 0.1884], ["Si", 1.0, 0.5, 0.232], ["Si", 0.1667, 0.8333, 0.232], ["Si", 0.0, 0.0, 0.232], ["Si", 0.1667, 0.3333, 0.232], ["Si", 0.3333, 0.6667, 0.232], ["Si", 0.3333, 0.1667, 0.232], ["Si", 0.5, 0.5, 0.232], ["Si", 0.6667, 0.8333, 0.232], ["Si", 0.5, 1.0, 0.232], ["Si", 0.6667, 0.3333, 0.232], ["Si", 0.8333, 0.6667, 0.232], ["Si", 0.8333, 0.1667, 0.232], ["C", 0.1667, 0.6667, 0.2466], ["C", 0.3333, 0.0, 0.2466], ["C", 0.1667, 0.1667, 0.2466], ["C", 0.3333, 0.5, 0.2466], ["C", 0.5, 0.8333, 0.2466], ["C", 0.5, 0.3333, 0.2466], ["C", 0.6667, 0.6667, 0.2466], ["C", 0.8333, 0.0, 0.2466], ["C", 0.6667, 0.1667, 0.2466], ["C", 0.8333, 0.5, 0.2466], ["C", 0.0, 0.8333, 0.2466], ["C", 0.0, 0.3333, 0.2466], ["H", 0.1667, 0.6667, 0.2712], ["H", 0.3333, 0.0, 0.2712], ["H", 0.1667, 0.1667, 0.2712], ["H", 0.3333, 0.5, 0.2712], ["H", 0.5, 0.8333, 0.2712], ["H", 0.5, 0.3333, 0.2712], ["H", 0.6667, 0.6667, 0.2712], ["H", 0.8333, 0.0, 0.2712], ["H", 0.6667, 0.1667, 0.2712], ["H", 0.8333, 0.5, 0.2712], ["H", 0.0, 0.8333, 0.2712], ["H", 0.0, 0.3333, 0.2712], ["Ti", 0.0002, 0.6662, 0.9336], ["Ti", 0.143, 0.8572, 0.8821], ["O", 0.6687, 0.3313, 0.6711], ["O", 0.2547, 0.7506, 0.7952], ["N", 0.6827, 0.8556, 0.9601], ["N", 0.995, 0.1257, 0.7996], ["O", 0.8097, 0.8286, 0.8369], ["O", 0.3356, 0.6862, 0.6683], ["Ti", 0.6608, 0.556, 0.6997], ["O", 0.7601, 0.1894, 0.7897], ["N", 0.0083, 0.8457, 0.9115], ["Ti", 0.4937, 0.3988, 0.8682], ["O", 0.0349, 0.7163, 0.8491], ["Ti", 0.5088, 0.8487, 0.6942], ["N", 0.8446, 0.5111, 0.9118], ["N", 0.4329, 0.6949, 0.8355], ["Ti", 0.9646, 0.1742, 0.8945], ["O", 0.6541, 0.5485, 0.8505], ["O", 0.5179, 0.2055, 0.8508], ["O", 0.8083, 0.5615, 0.7261], ["N", 0.5089, 0.5009, 0.9597], ["O", 0.4866, 0.4894, 0.6694], ["Ti", 0.7588, 0.6558, 0.8165], ["Ti", 0.1115, 0.7834, 0.8098], ["O", 0.6325, 0.1553, 0.908], ["O", 0.1778, 0.1722, 0.7144], ["N", 0.4949, 0.9993, 0.9595], ["Ho", 0.4985, 0.4469, 0.7651], ["N", 0.1678, 0.8363, 0.6723], ["O", 0.6534, 0.1981, 0.7275], ["Ho", 0.1717, 0.0792, 0.9294], ["O", 0.8281, 0.6693, 0.9614], ["O", 0.3208, 0.2181, 0.7697], ["O", 0.3467, 0.1615, 0.9627], ["N", 0.1073, 0.8721, 0.7361], ["O", 0.9628, 0.2264, 0.725], ["O", 0.6377, 0.9398, 0.7288], ["N", 0.3289, 0.6672, 0.9576], ["Ti", 0.6707, 0.9898, 0.9367], ["Ti", 0.4468, 0.8521, 0.8179], ["Ho", 0.6148, 0.7727, 0.8724], ["O", 0.7962, 0.6557, 0.6693], ["N", 0.159, 0.7038, 0.9052], ["Ti", 0.1646, 0.9792, 0.6977], ["O", 0.6372, 0.8245, 0.6691], ["Ho", 0.3167, 0.4693, 0.9302], ["O", 0.3509, 0.3131, 0.8385], ["O", 0.3442, 0.17, 0.6702], ["O", 0.3298, 0.9288, 0.8489], ["N", 0.1759, 0.9731, 0.8022], ["Ti", 0.9231, 0.7425, 0.7472], ["Ti", 0.6696, 0.8068, 0.753], ["O", 0.8626, 0.1839, 0.6689], ["Ti", 0.0077, 0.1638, 0.6895], ["Ti", 0.8397, 0.3624, 0.9361], ["O", 0.4149, 0.5164, 0.8789], ["Ti", 0.9783, 0.0248, 0.8346], ["N", 0.8091, 0.9792, 0.9079], ["O", 0.0733, 0.5642, 0.7293], ["N", 0.0106, 0.9991, 0.6731], ["O", 0.1733, 0.3255, 0.6688], ["Ti", 0.3131, 0.4889, 0.8338], ["O", 0.0557, 0.3901, 0.781], ["O", 0.6472, 0.4106, 0.7972], ["Ho", 0.8792, 0.3789, 0.7094], ["O", 0.5668, 0.8771, 0.7834], ["Ti", 0.334, 0.3473, 0.6987], ["O", 0.645, 0.6639, 0.7885], ["Ti", 0.5028, 0.0298, 0.8766], ["O", 0.3607, 0.0589, 0.722], ["N", 0.9827, 0.5036, 0.9605], ["O", 0.829, 0.3543, 0.8354], ["O", 0.1283, 0.4436, 0.8413], ["O", 0.1744, 0.3197, 0.9625], ["Ho", 0.2463, 0.5946, 0.7591], ["N", 0.0221, 0.516, 0.6711], ["O", 0.5946, 0.9791, 0.8487], ["O", 0.1744, 0.8262, 0.9618], ["O", 0.6873, 0.6758, 0.9106], ["N", 0.6019, 0.6511, 0.7275], ["Ti", 0.1683, 0.6723, 0.693], ["N", 0.6571, 0.3302, 0.9593], ["Ti", 0.9527, 0.2716, 0.8129], ["Ti", 0.5028, 0.1595, 0.9379], ["O", 0.3379, 0.0153, 0.9079], ["O", 0.3327, 0.4754, 0.7917], ["O", 0.507, 0.3456, 0.9085], ["O", 0.3502, 0.756, 0.7219], ["O", 0.9256, 0.6898, 0.7904], ["Ti", 0.6478, 0.5034, 0.9349], ["N", 0.5103, 0.009, 0.6731], ["O", 0.1555, 0.2444, 0.9049], ["O", 0.4955, 0.8675, 0.9047], ["O", 0.5058, 0.3627, 0.7168], ["N", 0.1465, 0.0342, 0.8612], ["Ti", 0.6531, 0.2641, 0.8146], ["O", 0.8623, 0.875, 0.7515], ["N", 0.9343, 0.1525, 0.8534], ["O", 0.3032, 0.4395, 0.7305], ["N", 0.4803, 0.0818, 0.7858], ["Ho", 0.9841, 0.5006, 0.8701], ["Ti", 0.5207, 0.1678, 0.6966], ["Ti", 0.2974, 0.0967, 0.8354], ["O", 0.9472, 0.3308, 0.904], ["Ti", 0.3046, 0.0461, 0.7641], ["O", 0.8124, 0.1651, 0.9605], ["Ti", 0.6198, 0.0667, 0.7627], ["Ti", 0.8318, 0.84, 0.9318], ["O", 0.9924, 0.9871, 0.9621], ["Ti", 0.3262, 0.8089, 0.9348], ["Ho", 0.1232, 0.2426, 0.7593]]}, "definitions": "The barrier for holes is the channel's valence edge less the insulator's, and that for electrons is the insulator's conduction edge less the channel's. By our own rule, the glass's valence edge passes over one filled level for every 20 anions, which in oxides usually puts it 0.2 to 0.7 eV under the highest, and with nitrogen can put it further. Its conduction edge passes over up to as many empty levels that are spread over fewer than ten atoms.", "run_times": ["r²SCAN and HSE06 on the channel's crystal in our DFT code (8 atoms): 8 s on 16 vCPUs (Intel Xeon).", "melt, quench and vibrations of the glass with PET-MAD, 6 runs (106 atoms): 894 to 1,368 s each on 4 vCPUs (AMD EPYC, Intel Xeon).", "r²SCAN relaxation of the glass in our DFT code, 6 runs (106 atoms): 441 to 1,061 s each on 16 vCPUs (AMD EPYC, Intel Xeon).", "levels of the glass in our DFT code, once with HSE06 and twice with dielectric-dependent PBE0, 6 runs (106 atoms): 370 to 602 s each on 16 vCPUs (AMD EPYC, Intel Xeon).", "melt and quench of the insulator on the channel with PET-MAD, 10 runs (279 atoms): 581 to 1,340 s each on 16 vCPUs (AMD EPYC, Intel Xeon).", "r²SCAN relaxation of the stack in our DFT code, 10 runs (375 atoms): 239 to 517 s each on 16 vCPUs (AMD EPYC, Intel Xeon)."]}